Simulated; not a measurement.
{"series": "Core levels after a step on several surfaces: first ZrCl₄ binds at X–H and loses Cl as HCl; then the grafted group loses Cl as HCl to another X–H; and in this step the grafted group loses Cl as HCl to another X–H", "what_changes": "the surface", "about": "These values are gathered from the members' own records, and the series may have further members that aren't given here. A pair of members is compared in the methods that have both. The methods disagree on it if two put it in opposite orders, each by more than any stated margin, and it's otherwise too close to tell if one is within that margin. Signs are counted likewise. A percentage is null where the mean size is within the margin. Agreement between methods doesn't show that they're right.", "quantities": [{"quantity": "Zr 3d5/2 binding energy from the clean face's vacuum level, in eV", "methods_and_checks": ["Plane-wave PAW DFT in VASP 6.6.1, as the difference of total energies with and without a core hole, corrected on a surface for the hole's periodic images. Each functional takes the same structure, which r²SCAN+rVV10 in our DFT code relaxed, mostly from a learned potential's proposal. Each element's binding energies are tied to one measured line, so the functionals' agreement on their size shows little, and it's their changes between members that test them. The runs have a frozen core, and on our test molecules r²SCAN's 2p shifts of Al, Si, P and S were on average 6 to 7% larger than all-electron PySCF's, by up to 0.6 eV, and some metals' were off by as large a share or more. A small shift whose initial- and final-state parts nearly cancel can be off by a larger one. A member with unlike atoms of an element gives the sort that its note names. Unless the quantity names an element, that atom can be of another element from one member to the next, as the one that binds comes first. Outside metals each face has its own zero, its vacuum level, so a change of binding energy between faces includes that of their potentials, and spectra wouldn't show it as it stands. Members can differ in their site and coverage, and their own records have the known errors."], "members": [{"member": "amorphous SiO₂ with 4.1 OH per nm²", "note": "3d5/2 of Zr in ClZr, bonded to Cl, and to 3 O of the surface; its sort is unchecked against measurements", "r²SCAN": 188.5, "HSE06": 188.57, "PBEsol": 188.11}, {"member": "hydroxylated α-Al₂O₃(0001), with 15.3 bridging OH per nm²", "note": "3d5/2 of Zr in ClZr, bonded to Cl, and to 3 O of the surface; its own record has a doubt; its sort is unchecked against measurements", "r²SCAN": 185.47, "HSE06": 185.49, "PBEsol": 185.13}], "agreement": {"margin": 0.1, "all methods": {"on_each_member's_sign": {"agree": 2, "disagree": 0}, "on_each_pair's_order": {"agree": 1, "disagree": 0}}, "HSE06 against r²SCAN": {"on_each_member's_sign": {"agree": 2, "disagree": 0}, "on_each_pair's_order": {"agree": 1, "disagree": 0}, "mean_difference": 0.045, "mean_absolute_difference_as_percent_of_the_mean_size": 0.0, "mean_absolute_difference_in_changes_between_members_as_percent_of_their_mean_size": 1.7}, "PBEsol against r²SCAN": {"on_each_member's_sign": {"agree": 2, "disagree": 0}, "on_each_pair's_order": {"agree": 1, "disagree": 0}, "mean_difference": -0.365, "mean_absolute_difference_as_percent_of_the_mean_size": 0.2, "mean_absolute_difference_in_changes_between_members_as_percent_of_their_mean_size": 1.7}}}, {"quantity": "Cl 2p3/2 binding energy from the clean face's vacuum level, in eV", "methods_and_checks": ["Plane-wave PAW DFT in VASP 6.6.1, as the difference of total energies with and without a core hole, corrected on a surface for the hole's periodic images. Each functional takes the same structure, which r²SCAN+rVV10 in our DFT code relaxed, mostly from a learned potential's proposal. Each element's binding energies are tied to one measured line, so the functionals' agreement on their size shows little, and it's their changes between members that test them. The runs have a frozen core, and on our test molecules r²SCAN's 2p shifts of Al, Si, P and S were on average 6 to 7% larger than all-electron PySCF's, by up to 0.6 eV, and some metals' were off by as large a share or more. A small shift whose initial- and final-state parts nearly cancel can be off by a larger one. A member with unlike atoms of an element gives the sort that its note names. Unless the quantity names an element, that atom can be of another element from one member to the next, as the one that binds comes first. Outside metals each face has its own zero, its vacuum level, so a change of binding energy between faces includes that of their potentials, and spectra wouldn't show it as it stands. Members can differ in their site and coverage, and their own records have the known errors."], "members": [{"member": "amorphous SiO₂ with 4.1 OH per nm²", "note": "2p3/2 of Cl in ClZr, bonded to Zr; its sort is unchecked against measurements", "r²SCAN": 205.04, "HSE06": 205.1, "PBEsol": 205.03}, {"member": "hydroxylated α-Al₂O₃(0001), with 15.3 bridging OH per nm²", "note": "2p3/2 of Cl in ClZr, bonded to Zr; its own record has a doubt; its sort is unchecked against measurements", "r²SCAN": 202.83, "HSE06": 202.89, "PBEsol": 202.82}], "agreement": {"margin": 0.1, "all methods": {"on_each_member's_sign": {"agree": 2, "disagree": 0}, "on_each_pair's_order": {"agree": 1, "disagree": 0}}, "HSE06 against r²SCAN": {"on_each_member's_sign": {"agree": 2, "disagree": 0}, "on_each_pair's_order": {"agree": 1, "disagree": 0}, "mean_difference": 0.06, "mean_absolute_difference_as_percent_of_the_mean_size": 0.0, "mean_absolute_difference_in_changes_between_members_as_percent_of_their_mean_size": 0.0}, "PBEsol against r²SCAN": {"on_each_member's_sign": {"agree": 2, "disagree": 0}, "on_each_pair's_order": {"agree": 1, "disagree": 0}, "mean_difference": -0.01, "mean_absolute_difference_as_percent_of_the_mean_size": 0.0, "mean_absolute_difference_in_changes_between_members_as_percent_of_their_mean_size": 0.0}}}, {"quantity": "shift from the substrate's own line, of a surface atom that the species has changed, in eV", "methods_and_checks": ["Plane-wave PAW DFT in VASP 6.6.1, as the difference of total energies with and without a core hole, corrected on a surface for the hole's periodic images. Each functional takes the same structure, which r²SCAN+rVV10 in our DFT code relaxed, mostly from a learned potential's proposal. Each element's binding energies are tied to one measured line, so the functionals' agreement on their size shows little, and it's their changes between members that test them. The runs have a frozen core, and on our test molecules r²SCAN's 2p shifts of Al, Si, P and S were on average 6 to 7% larger than all-electron PySCF's, by up to 0.6 eV, and some metals' were off by as large a share or more. A small shift whose initial- and final-state parts nearly cancel can be off by a larger one. A member with unlike atoms of an element gives the sort that its note names. Unless the quantity names an element, that atom can be of another element from one member to the next, as the one that binds comes first. Outside metals each face has its own zero, its vacuum level, so a change of binding energy between faces includes that of their potentials, and spectra wouldn't show it as it stands. Members can differ in their site and coverage, and their own records have the known errors."], "members": [{"member": "amorphous SiO₂ with 4.1 OH per nm²", "note": "1s of surface O bonded to Si, and to Zr of the species; its sort is unchecked against measurements", "r²SCAN": -0.91, "HSE06": -0.86, "PBEsol": -0.84}, {"member": "hydroxylated α-Al₂O₃(0001), with 15.3 bridging OH per nm²", "note": "1s of surface O bonded to 2 Al, and to Zr of the species; its own record has a doubt; its sort is unchecked against measurements", "r²SCAN": 0.03, "HSE06": 0.07, "PBEsol": 0.05}], "agreement": {"margin": 0.1, "all methods": {"on_each_member's_sign": {"agree": 1, "disagree": 0, "too_close_to_tell": 1}, "on_each_pair's_order": {"agree": 1, "disagree": 0}}, "HSE06 against r²SCAN": {"on_each_member's_sign": {"agree": 1, "disagree": 0, "too_close_to_tell": 1}, "on_each_pair's_order": {"agree": 1, "disagree": 0}, "mean_difference": 0.045, "mean_absolute_difference_as_percent_of_the_mean_size": 9.6, "mean_absolute_difference_in_changes_between_members_as_percent_of_their_mean_size": 1.1}, "PBEsol against r²SCAN": {"on_each_member's_sign": {"agree": 1, "disagree": 0, "too_close_to_tell": 1}, "on_each_pair's_order": {"agree": 1, "disagree": 0}, "mean_difference": 0.045, "mean_absolute_difference_as_percent_of_the_mean_size": 9.6, "mean_absolute_difference_in_changes_between_members_as_percent_of_their_mean_size": 5.3}}}]}